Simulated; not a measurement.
{"formula": "HgBr2", "space_group": "P-3m1", "property": "band gap", "method": {"name": "HSE06, without phonons or spin–orbit coupling, but for the values that name the coupling", "program": "dft", "known_error": "In our tests on 150 semiconductors to which it gave 1 to 4 eV, HSE06 missed the measured gap by 0.3 eV on average, and was up to about 1 eV too narrow in ionic ones."}, "notes": ["The change that spin–orbit coupling makes to the gap is from HSE06 made self-consistent with it.", "In our tests on 16 gaps under 4 eV, HSE06 with the coupling was 0.2 eV narrower than measured on average, and it can be 1 eV narrower in an ionic crystal."], "values": {"band_gap_eV": 2.63, "gap_type": "indirect", "valence_top_at": "A", "conduction_bottom_at": "Γ", "least_direct_gap_eV": 2.82, "least_direct_gap_at": "Γ", "band_gap_with_spin_orbit_eV": 2.48, "least_direct_gap_with_spin_orbit_eV": 2.68}, "measured": ["Measured on HgBr2 (Cmc21): band gap 3.5 eV (end member of Hg(Br,I)2 series).", "Measured on HgBr2 (Cmc21): band gap 3.3 eV.", "Measured on HgBr2 (Cmc21): band gap 3.6 eV."], "structure": {"cell": {"a": 4.036, "c": 6.243}, "sites": [["Hg", "1a", 0, 0, 0], ["Br", "2d", "1/3", "2/3", 0.2551]], "relaxed_in": "r²SCAN+rVV10", "starting_structure": "a calculated one from the Materials Project"}, "ground_state": {"method": "r²SCAN+rVV10", "program": "dft", "energy_above_hull_meV_per_atom": 19, "band_gap_eV": 1.98, "band_gap_with_spin_orbit_eV": 1.85, "magnetic_order": "none"}, "notes_on_the_results": {"notes": ["The remaining notes are on the crystal's structure and ground state.", "The crystal's relaxation began in space group P3 with 9 atoms in the primitive cell, and ended within 0.03 Å of the higher symmetry of space group P-3m1.", "The crystal lies 19 meV per atom above another structure of this formula, a measured one (COD 1536375) in space group Cmc2_1."]}, "run_times": {"this_property": ["HSE06 single point with band energies, 2 runs (3 atoms, bands at 1 k-point): 9 s (48 k-points) and 11 s (144 k-points) on 16 vCPUs (AMD EPYC).", "HSE06+SOC single point with band energies (3 atoms, 48 k-points, bands at 1 k-point): 31 s on 16 vCPUs (AMD EPYC).", "Together these used 14 vCPU-minutes."]}}